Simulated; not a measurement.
{"step": "cyclo[C(CCH2)CCHCHCH]* → cyclo[C(CCH)CCHCHCH]* + H*", "face": "NiSi(111)", "about": "Part of a network of reactions for the thermal atomic layer deposition of NiSi on itself. The slab was cut from the crystal at rev-vdW-DF2's lattice (a = 5.156, b = 3.364, c = 5.600 Å), and is 8.2 Å thick, with its lowest 57% of atoms held and Ni and Si outermost. In rev-vdW-DF2 it had the lowest surface energy, by only 1 to 3%, of 39 endings of 9 low-index faces that aren't polar, each in its smallest cell, at chemical potentials midway between those of the film's equilibria with its two neighbouring solids. In rev-vdW-DF2's tests of this slab with Cl, CO and an adatom, a finer k-mesh than the energies' moved an energy of adsorption by up to 0.01 eV (0.8%), a wider cell (where the site was the same) by 0.009 eV (0.7%), and more held layers by 0.03 eV (2.3%), where the percentages are of those energies' mean size.", "method": "Plane-wave PAW DFT in our DFT code. rev-vdW-DF2 made the structures and vibrations, from starts that learned potentials proposed, and r²SCAN+rVV10, optB88-vdW and RPBE are single points on those structures. optB88-vdW is close kin to rev-vdW-DF2, so their agreement shows little, and RPBE has no dispersion, so it binds large fragments too weakly. A star marks what is adsorbed. Each fragment is alone in its cell on a clean face, where a film that grows is crowded and rough. Energies are electronic, with no zero-point energy unless they say so. The slab is Ni42Si48, with its lowest 51 atoms held, in a cell of 1.16 nm² by 27.5 Å, with a dipole correction. Its k-mesh is 2×2 shifted for structures and 3×3 shifted for energies, which are extrapolated from a Gaussian smearing of 0.2 eV. Each energy had a search for lower electronic states. rev-vdW-DF2's also tested for a magnet, and the other methods have spin only where it found one. Wavenumbers are with the slab held still, so by the reduced mass the stretch of a bond to one of its atoms is too low, by up to about half where that atom is much the lighter. Reactants and products are each at their lowest found, and apart, from runs that aren't among those timed here. Atoms count as bonded within 1.22 times the sum of their covalent radii plus 0.1 Å, and hollows of different stacking aren't told apart.", "search": "The learned potential PET-MAD began 18 scans and 40 guesses with the bonds half made, and refined the lowest, which it also tried at 24 other places. Another learned potential climbed from 32 copies of the lowest tops. DFT tried 4 of the lowest paths, and a lower one may exist. Moves between sites and conformers are taken to be faster than the step. One calculator jumped between all these structures, which is the likely cause of any warning on its trajectory's energy.", "known_errors": ["Against 15 barriers of small molecules on Ru, Rh, Ir and NiAl, derived from measurements (three are those of functionals that match molecular beams, one of them RPBE), the mean absolute error was 0.41 eV (46% of the mean size) in rev-vdW-DF2, 0.50 (55%) in r²SCAN+rVV10, 0.35 (39%) in optB88-vdW and 0.16 (18%) in RPBE. On average rev-vdW-DF2 put the 7 from the gas 0.56 eV (77%) too low, the 5 splittings on the surface 0.29 eV (31%) too low and the 3 recombinations 0.28 eV (22%) too high. In rev-vdW-DF2, 29 differences between them of over 0.2 eV (0.87 on average) were 58% off, and 86% had the right sign. So rev-vdW-DF2 missed our pass mark (0.2 eV and 25%, with differences under 50% off and 85% right in sign). RPBE met it. Trends between faces are barely tested. No measured case had a halogen, a precursor or a large ligand, or was on Mo or a silicide.", "A random 162 steps were searched again on PET-MAD alone, about three times as hard and from another seed. In rev-vdW-DF2 its top was over 0.1 eV lower (about 14% of a typical barrier) in 24, and that much higher in 11. Only 10 of the lower ones were converged saddles that lead to the products, and those were at most 0.5 eV lower.", "As a test of the program alone, VASP made r²SCAN+rVV10 single points on the same structures for 1099 steps of smaller fragments without spin. Its barriers differed from our DFT code's by a mean 0.004 eV (0.6% of their mean size), and by at most 0.03."], "outcome": "The top is a saddle that was converged on DFT's forces, with a negative curvature along its mode. DFT relaxations from its two sides gave the structures before and after it. Those could stop at 0.05 eV/Å, so either may be a shelf and no true minimum.", "top_above_the_reactants_eV": {"rev-vdW-DF2": 1.07, "r²SCAN+rVV10": 1.22, "optB88-vdW": 1.1, "RPBE": 0.92, "range": "0.30 eV, 28% of their mean size (0.15 eV without RPBE)"}, "reaction_energy_eV": {"rev-vdW-DF2": -0.3, "r²SCAN+rVV10": -0.34, "optB88-vdW": -0.38, "RPBE": -0.46, "range": "0.16 eV, 43% of their mean size (0.08 eV without RPBE)", "signs": "agree"}, "rates": {"about": "By transition-state theory, at kT/h over the highest in free energy of the top and the two sides, with no tunnelling, diffusion or count of equivalent paths. Where two fragments meet, a constant is per site, and is to be multiplied by both coverages. The adsorbate's atoms vibrate harmonically on a rigid slab, with imaginary modes and those under 50 cm⁻¹ raised to that, which understates the entropy of what is loosely bound.", "°C": [200, 300, 400], "forward": {"rev-vdW-DF2_zero_point_change_to_the_top_eV": -0.16, "rev-vdW-DF2_prefactor_over_the_top_at_300_°C_per_s": "3.6e+13", "log10_rate_constant_per_s": {"rev-vdW-DF2": [3.7, 5.5, 6.8], "r²SCAN+rVV10": [2.2, 4.2, 5.7], "optB88-vdW": [3.5, 5.3, 6.6], "RPBE": [5.3, 6.8, 7.9], "range": [3.1, 2.6, 2.2], "range_without_RPBE": [1.5, 1.3, 1.1]}}, "backward": {"rev-vdW-DF2_zero_point_change_to_the_top_eV": -0.07, "rev-vdW-DF2_prefactor_over_the_top_at_300_°C_per_s": "9.4e+12", "log10_rate_constant_per_s": {"rev-vdW-DF2": [-1.0, 1.5, 3.3], "r²SCAN+rVV10": [-3.0, -0.2, 1.8], "optB88-vdW": [-2.1, 0.5, 2.4], "RPBE": [-1.1, 1.4, 3.1], "range": [2.0, 1.7, 1.5], "range_without_RPBE": [2.0, 1.7, 1.5]}}}, "in_rev-vdW-DF2": {"apart": {"cyclo[C(CCH2)CCHCHCH]*": "C to 1 Si (×3); C to 2 Si; C to 1 Ni and 1 Si", "cyclo[C(CCH)CCHCHCH]*": "C to 2 Si; C to 1 Ni and 1 Si; C to 1 Si", "H*": "H to 1 Si"}, "along_the_path": {"before": {"eV_against_the_top_on_the_structures_mesh": -0.88, "parting_C1–H3_Å": 1.1, "bonded": "C to 1 Si; C to 2 Si; C to 1 Ni and 1 Si"}, "top": {"eV_against_the_top_on_the_structures_mesh": 0.0, "parting_C1–H3_Å": 1.83, "bonded": "C to 1 Ni and 1 Si (×2); H to 1 Ni; C to 2 Si"}, "after": {"eV_against_the_top_on_the_structures_mesh": -0.38, "parting_C1–H3_Å": 2.86, "bonded": "C to 1 Ni and 1 Si (×2); H to 2 Ni and 1 Si; C to 2 Si"}}, "at_the_top": {"bonds_to_the_slab_Å": {"C1–Si(s)": [1.92], "C1–Ni(s)": [2.1], "H3–Ni(s)": [1.5], "C4–Si(s)": [1.94, 1.96], "C6–Si(s)": [1.86], "C6–Ni(s)": [2.24]}, "own_bonds_Å": {"C1–C4": 1.49, "C4–C5": 1.47, "C5–C6": 1.51, "C6–C7": 1.44, "C7–C9": 1.39, "C5–C11": 1.39, "C9–C11": 1.43}, "bader_charge_e": -2.77, "bader_charges_e": {"C1": -0.74, "C4": -1.1, "C5": -0.06, "C6": -0.85, "C7": -0.04, "C9": -0.03, "C11": -0.04}, "work_function_eV": {"clean": 4.92, "with_it": 4.66}, "d_band_centre_of_the_bonded_atoms_when_clean_eV": -1.96, "largest_move_of_a_slab_atom_Å": 0.46, "wavenumbers_cm-1": "624i 50 146 166 265 270 309 355 404 478 543 569 605 628 717 738 787 800 876 902 935 1004 1034 1081 1126 1138 1199 1240 1334 1378 1471 1827 2980 3109 3120 3132", "structure_Å": "C1 0.00 0.00 0.93; H2 -0.38 -0.17 1.95; H3 -1.14 1.43 1.04; C4 1.34 0.64 0.79; C5 2.35 0.87 1.83; C6 3.68 1.50 1.48; C7 4.47 1.39 2.68; H8 5.48 1.78 2.78; C9 3.72 0.76 3.66; H10 4.06 0.54 4.67; C11 2.43 0.44 3.14; H12 1.64 -0.09 3.68; Si(s) -0.40 -1.40 -0.32; Ni(s) -1.26 1.03 -0.39; Si(s) 0.98 2.13 -0.42; Si(s) 2.53 -0.28 -0.42; Ni(s) 4.68 0.39 -0.18; Si(s) 3.99 2.61 0.03"}}, "run_times": ["a search for a fragment's poses with the learned potential PET-MAD (102 atoms): 1,077 s on 16 vCPUs (AMD EPYC).", "a search for a step's saddles with the learned potential PET-MAD (102 atoms): 1,247 s on 16 vCPUs (AMD EPYC).", "rev-vdW-DF2 search for a saddle and its ends in our DFT code, with the learned potential PET-MAD choosing the steps, 2 runs (102 atoms): 659 to 1,324 s each on 16 vCPUs (AMD EPYC).", "rev-vdW-DF2 relaxation of a slab in our DFT code (90 atoms): 40 s on 16 vCPUs (AMD EPYC).", "rev-vdW-DF2 single point on a slab in our DFT code, with a search for lower electronic states, 3 runs (90 to 102 atoms): 25 to 460 s each on 16 vCPUs (AMD EPYC).", "r²SCAN+rVV10 single point on a slab in our DFT code, with a search for lower electronic states, 2 runs (90 to 102 atoms): 171 to 288 s each on 16 vCPUs (AMD EPYC).", "optB88-vdW single point on a slab in our DFT code, with a search for lower electronic states, 2 runs (90 to 102 atoms): 38 to 77 s each on 16 vCPUs (AMD EPYC).", "RPBE single point on a slab in our DFT code, with a search for lower electronic states, 2 runs (90 to 102 atoms): 40 to 79 s each on 16 vCPUs (AMD EPYC).", "searches for saddles and their ends with a learned potential, and not DFT (102 atoms): 24 s on one shared H100.", "rev-vdW-DF2 force constants of an adsorbate by finite differences in our DFT code, 2 runs (102 atoms): 802 to 919 s each on 16 vCPUs (AMD EPYC)."]}